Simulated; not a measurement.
{"material": "amorphous SiO₂/largely crystalline HfO₂ with an oxide layer of Dy, at 10.9×10¹⁴ cations/cm²", "family": "thinner and thicker dipole layers between amorphous silica and largely crystalline hafnia", "design": {"dopant": "Dy", "codopant": null, "share": 50, "cations": 12}, "added_cations_1e14_per_cm2": {"Dy": 10.88}, "method": "Learned potentials made this structure. NEP89 quenched the two films, and PET-MAD relaxed them, and then, with every mass set to 25 u, melted the middle of the stack at 5000 K, held it at 3200 K for 4.5 ps, cooled it to 1400 K in 9 ps and then to 100 K, and relaxed it. r²SCAN in our DFT code at 500 eV (PAW, Γ point, dipole correction) then relaxed it for up to 12 steps, towards 0.12 eV/Å. Atoms tagged 0 stayed where the potentials put them, and those tagged 2 moved as one body. The undoped stacks' and crystalline oxides' values were calculated beforehand in our DFT code, with the same PAW files. A threshold shift is the vacuum step of a blank, which is the same stack with a layer of HfO₂, less this stack's. The learned potential is poor for open 4f shells, so it melted Y in place of Dy, and only the DFT relaxation tells the two apart. There Dy is trivalent, with its 4f electrons held in the core, so their levels are left out of the gap. The blank's layer has as many cations as this one. What HSE06 adds to the blank is taken from a blank with eight. No cell was tested for whether bonds still join the silica to the hafnia.", "check_against_measurements": "At this dose the method failed its check. With La, Al and Y, mean shifts from the blank were 0.37 V off, where predicting no shift gives 0.29, though the three came out in the measured order. From the stack with no layer, which wasn't the check's zero, they were 0.20 V off. The measured values were interpolated or scaled from other doses, and the other elements and quantities are unchecked at this one. Measured with Dy alone, in other stacks: about −0.25 V from a 1 nm cap, of which an unknown share reached the interface (Van Elshocht et al., Journal of Vacuum Science and Technology B 27, 209, 2009).", "limits": "There is no silicon channel, gate metal or fixed charge, and the layer was put at the interface by hand. The potentials have no explicit long-range electrostatics. PET-MAD's energies favour large dipoles more than r²SCAN's do, so it probably exaggerates differences between layers. The slab's free faces can set its gap. The melt's height is fixed by an assumed volume for each oxide, which the added thickness mostly repeats.", "note": "This is one small glass. Its step scatters from glass to glass by 0.6 to 1.2 V, depending on the layer, so only the mean of many is a prediction. A state's shares are as our DFT code divides it among the atoms, and another division would give other shares.", "caution": "Some of these results are doubtful; see the notes after them.", "zero_of_the_shifts": "The blank only adds HfO₂ to HfO₂, which should shift nothing, yet its vacuum step lies 0.41 ± 0.05 V from that of the stack with no layer, for an unknown cause. So the zero of these shifts is unsure by about that much, and those from the blank were mostly more negative than the measured ones.", "threshold_shift_of_all_cells_V": {"mean": -0.648, "standard_error": 0.07, "cells": 127, "mean_from_the_stack_with_no_layer": -0.243}, "r2SCAN": {"vacuum_step_hafnia_less_silica_eV": 0.781, "slab_gap_eV": 3.003, "highest_filled_state_shares": {"O": 0.96, "Si": 0.0, "Hf": 0.04, "Dy": 0.0}, "lowest_empty_state_shares": {"O": 0.65, "Si": 0.15, "Hf": 0.01, "Dy": 0.19}, "threshold_shift_V": -2.218, "largest_force_left_eV_per_angstrom": 0.09, "dopants": {"Dy": {"effective_coordination_number": 4.89, "oxygen_bond_angstrom": 2.243, "share_of_its_oxygens_on_Si": 0.52, "share_of_its_oxygens_on_Hf": 0.42}}, "Si_O_Si_bridges": 39, "oxygens_on_one_Si": 18, "O_O_bonds": 0}, "structure_from_the_learned_potentials": {"cell_angstrom": [10.5, 10.5, 30.0], "elements": "O O O O Si O Si O O O O O Si O O Si Si Si O Si Si O O O Si O Si O O Si O O O Si O O O O O Si Si O O Si O O O O O Si Si O O O O O O Si Si O Si O O O Si Si O O Si O O Si O Hf Hf O O O O O O O O O O O O Hf O O Hf Hf O O O Hf Hf O O Hf O Hf Hf O Hf Hf Hf Hf O O Hf O Hf O O O O O O O O O O Hf O O O O Hf Hf Hf Hf O O O O Hf O Hf O O Hf O O Dy Dy O Dy Dy Dy O O O Dy O O O O O O Dy O O O Dy O O O O O Dy Dy Dy Dy", "tags": "010011110010000101000110111100010010000011101100100010111111000110101101212112222211122112221222111211121121112222121111211121222112122222212111111111111111111111111111111111", "positions_angstrom": [[7.958, 3.794, 7.394], [5.891, 8.316, 9.781], [5.118, 6.359, 5.094], [9.864, 5.05, 5.844], [3.046, 9.388, 9.349], [0.838, 3.217, 9.631], [4.477, 4.423, 9.832], [7.386, 9.854, 14.438], [9.252, 0.925, 7.546], [0.346, 1.408, 5.413], [6.271, 5.051, 14.248], [6.62, 9.999, 7.408], [1.799, 3.466, 8.357], [5.679, 4.941, 7.183], [5.818, 0.955, 5.235], [0.05, 8.077, 11.988], [1.825, 1.175, 6.09], [7.752, 8.882, 13.176], [1.164, 7.209, 6.301], [4.845, 2.131, 5.786], [5.746, 4.946, 5.55], [6.045, 3.879, 9.464], [5.576, 1.122, 11.236], [1.703, 10.051, 6.096], [1.026, 0.174, 10.972], [6.956, 9.557, 11.935], [7.325, 6.266, 14.828], [8.718, 5.571, 15.155], [5.318, 7.782, 7.424], [0.31, 5.913, 6.875], [3.46, 8.271, 5.749], [1.256, 1.48, 11.874], [8.858, 8.914, 8.575], [5.643, 9.071, 8.357], [3.392, 8.248, 10.444], [2.117, 8.838, 8.175], [7.311, 4.863, 5.086], [4.976, 3.59, 5.034], [1.847, 2.175, 7.378], [2.095, 8.552, 6.576], [9.214, 7.406, 9.187], [4.593, 7.878, 17.484], [7.661, 0.468, 9.683], [9.296, 1.217, 5.916], [9.303, 8.879, 12.738], [3.357, 3.644, 8.951], [4.357, 10.012, 8.675], [9.771, 6.56, 7.901], [7.991, 6.606, 9.849], [6.4, 3.652, 7.867], [5.002, 7.804, 5.824], [8.697, 2.614, 5.34], [10.253, 7.66, 10.429], [8.28, 0.032, 5.367], [10.225, 0.344, 9.983], [3.654, 6.895, 15.074], [4.446, 6.012, 9.558], [9.0, 0.004, 8.88], [7.065, 0.553, 11.211], [1.98, 7.805, 16.952], [6.719, 10.214, 5.771], [3.318, 1.574, 5.512], [5.481, 2.404, 7.296], [5.176, 6.744, 11.895], [3.488, 7.975, 16.249], [8.514, 4.124, 5.898], [2.418, 0.194, 10.09], [6.064, 8.851, 5.146], [5.758, 3.652, 15.111], [7.402, 7.264, 13.453], [1.253, 4.799, 7.608], [4.75, 7.339, 10.465], [6.298, 2.462, 23.142], [6.702, 9.582, 21.052], [7.763, 2.459, 24.535], [7.847, 0.974, 20.732], [0.358, 1.304, 18.794], [1.045, 5.962, 23.145], [1.046, 9.466, 23.142], [1.048, 2.465, 23.152], [9.021, 9.475, 22.944], [3.809, 7.716, 24.901], [5.398, 5.777, 19.084], [5.315, 0.598, 21.351], [8.237, 0.086, 18.04], [6.615, 4.207, 24.964], [3.772, 9.476, 22.946], [9.424, 0.081, 19.743], [4.161, 3.744, 14.906], [3.808, 4.214, 24.912], [5.185, 7.71, 23.436], [7.768, 5.959, 24.534], [5.514, 7.887, 21.206], [1.37, 7.715, 24.954], [9.024, 2.463, 22.953], [5.179, 0.712, 23.434], [4.27, 4.158, 19.763], [2.713, 4.126, 21.013], [1.242, 1.341, 16.256], [10.429, 0.715, 23.437], [8.43, 8.834, 20.397], [4.323, 7.579, 19.541], [1.713, 9.492, 20.925], [6.621, 7.71, 24.96], [1.529, 5.89, 20.898], [4.283, 0.783, 19.706], [7.768, 9.464, 24.531], [1.381, 2.602, 20.418], [0.155, 0.667, 21.295], [3.157, 9.631, 19.149], [2.518, 5.962, 24.531], [6.295, 9.461, 23.146], [2.516, 2.463, 24.539], [9.055, 4.214, 24.908], [2.706, 7.698, 20.852], [1.364, 0.712, 24.963], [0.26, 4.191, 21.302], [5.897, 2.366, 19.21], [7.966, 5.06, 20.275], [8.78, 2.174, 16.293], [9.055, 0.711, 24.909], [0.185, 6.203, 19.322], [2.939, 5.845, 19.186], [7.357, 3.028, 20.647], [6.612, 0.712, 24.96], [0.519, 9.294, 19.321], [3.806, 0.715, 24.908], [1.367, 4.216, 24.966], [10.433, 7.715, 23.432], [7.183, 1.817, 17.552], [9.011, 6.8, 20.275], [10.432, 4.212, 23.44], [8.326, 3.047, 18.775], [9.022, 5.965, 22.948], [9.06, 7.716, 24.901], [3.775, 5.96, 22.948], [2.516, 9.467, 24.529], [3.772, 2.467, 22.954], [5.18, 4.208, 23.439], [10.21, 2.7, 13.669], [6.296, 5.958, 23.149], [0.059, 2.625, 17.244], [0.165, 7.564, 21.394], [5.586, 3.939, 21.229], [7.236, 5.294, 18.067], [7.249, 5.632, 11.494], [3.506, 9.559, 15.795], [1.378, 5.674, 17.608], [6.821, 8.867, 17.441], [1.933, 2.541, 14.439], [8.192, 1.464, 11.989], [8.101, 7.192, 18.492], [3.567, 1.31, 13.55], [10.389, 5.025, 13.835], [2.6, 0.844, 20.889], [6.765, 7.026, 16.106], [8.999, 4.602, 12.04], [4.318, 4.03, 11.4], [6.379, 2.28, 14.458], [6.319, 3.688, 16.643], [3.803, 5.472, 13.457], [3.304, 2.462, 19.103], [1.981, 4.367, 13.294], [0.781, 4.165, 16.029], [3.626, 1.873, 11.496], [5.898, 0.467, 16.728], [1.001, 3.728, 18.684], [0.535, 6.895, 12.907], [1.092, 9.326, 11.826], [5.736, 9.541, 19.268], [8.47, 1.551, 14.217], [1.685, 10.0, 17.536], [9.996, 2.787, 11.307], [5.072, 0.298, 14.733]]}, "structure_after_r2SCAN": {"cell_angstrom": [10.5, 10.5, 30.0], "elements": "O O O O Si O Si O O O O O Si O O Si Si Si O Si Si O O O Si O Si O O Si O O O Si O O O O O Si Si O O Si O O O O O Si Si O O O O O O Si Si O Si O O O Si Si O O Si O O Si O Hf Hf O O O O O O O O O O O O Hf O O Hf Hf O O O Hf Hf O O Hf O Hf Hf O Hf Hf Hf Hf O O Hf O Hf O O O O O O O O O O Hf O O O O Hf Hf Hf Hf O O O O Hf O Hf O O Hf O O Dy Dy O Dy Dy Dy O O O Dy O O O O O O Dy O O O Dy O O O O O Dy Dy Dy Dy", "tags": "010011110010000101000110111100010010000011101100100010111111000110101101212112222211122112221222111211121121112222121111211121222112122222212111111111111111111111111111111111", "positions_angstrom": [[7.958, 3.794, 7.394], [5.902, 8.38, 9.8], [5.118, 6.359, 5.094], [9.864, 5.05, 5.844], [3.022, 9.44, 9.34], [0.974, 3.177, 9.675], [4.475, 4.533, 9.725], [7.508, 9.736, 14.469], [9.252, 0.925, 7.546], [0.346, 1.408, 5.413], [6.302, 5.102, 13.784], [6.62, 9.999, 7.408], [1.799, 3.466, 8.357], [5.679, 4.941, 7.183], [5.818, 0.955, 5.235], [-0.065, 8.163, 11.898], [1.825, 1.175, 6.09], [7.684, 8.963, 13.052], [1.164, 7.209, 6.301], [4.845, 2.131, 5.786], [5.746, 4.946, 5.55], [6.06, 3.953, 9.44], [5.433, 1.299, 10.959], [1.703, 10.051, 6.096], [0.969, 0.22, 10.916], [6.692, 9.886, 12.104], [7.239, 6.332, 14.488], [8.602, 5.678, 14.988], [5.318, 7.782, 7.424], [0.31, 5.913, 6.875], [3.46, 8.271, 5.749], [1.171, 1.499, 11.84], [8.858, 8.914, 8.575], [5.643, 9.071, 8.357], [3.368, 8.313, 10.439], [2.117, 8.838, 8.175], [7.311, 4.863, 5.086], [4.976, 3.59, 5.034], [1.847, 2.175, 7.378], [2.095, 8.552, 6.576], [9.151, 7.386, 9.168], [4.549, 8.182, 16.951], [7.575, 0.401, 9.641], [9.296, 1.217, 5.916], [9.146, 9.102, 12.384], [3.387, 3.715, 8.846], [4.357, 10.012, 8.675], [9.771, 6.56, 7.901], [7.885, 6.603, 9.742], [6.4, 3.652, 7.867], [5.002, 7.804, 5.824], [8.697, 2.614, 5.34], [10.213, 7.594, 10.384], [8.28, 0.032, 5.367], [10.161, 0.392, 9.946], [3.396, 6.853, 14.847], [4.459, 6.119, 9.468], [8.95, -0.002, 8.876], [6.91, 0.736, 11.103], [1.902, 8.097, 16.536], [6.719, 10.214, 5.771], [3.318, 1.574, 5.512], [5.481, 2.404, 7.296], [5.098, 6.814, 11.856], [3.384, 8.165, 15.791], [8.514, 4.124, 5.898], [2.349, 0.257, 10.005], [6.064, 8.851, 5.146], [5.752, 3.717, 14.657], [7.416, 7.33, 13.134], [1.253, 4.799, 7.608], [4.729, 7.42, 10.441], [6.313, 2.756, 22.532], [6.687, 9.853, 20.452], [7.778, 2.754, 23.925], [7.825, 1.22, 20.187], [0.449, 1.525, 18.297], [1.06, 6.257, 22.535], [1.06, 9.761, 22.532], [1.063, 2.76, 22.542], [9.036, 9.77, 22.334], [3.824, 8.01, 24.291], [5.42, 6.059, 18.502], [5.317, 0.883, 20.74], [8.282, 0.325, 17.437], [6.63, 4.502, 24.354], [3.787, 9.771, 22.336], [9.402, 0.363, 19.203], [4.152, 3.835, 14.492], [3.822, 4.508, 24.302], [5.2, 8.005, 22.826], [7.782, 6.253, 23.924], [5.521, 8.153, 20.612], [1.385, 8.009, 24.344], [9.038, 2.757, 22.343], [5.194, 1.007, 22.824], [4.336, 4.423, 19.208], [2.756, 4.392, 20.434], [0.856, 1.443, 15.738], [10.444, 1.01, 22.827], [8.418, 9.096, 19.795], [4.32, 7.842, 18.978], [1.716, 9.762, 20.358], [6.635, 8.004, 24.35], [1.56, 6.155, 20.314], [4.265, 1.032, 19.112], [7.783, 9.758, 23.921], [1.427, 2.873, 19.894], [0.157, 0.96, 20.719], [3.116, 9.904, 18.586], [2.532, 6.257, 23.921], [6.31, 9.756, 22.536], [2.531, 2.758, 23.929], [9.07, 4.508, 24.298], [2.709, 7.971, 20.272], [1.378, 1.007, 24.353], [0.28, 4.48, 20.711], [5.984, 2.736, 18.715], [8.024, 5.294, 19.603], [8.629, 2.571, 15.814], [9.069, 1.006, 24.299], [0.235, 6.464, 18.703], [2.976, 6.091, 18.626], [7.427, 3.305, 20.185], [6.627, 1.007, 24.35], [0.465, 9.538, 18.792], [3.82, 1.01, 24.298], [1.382, 4.511, 24.356], [10.447, 8.009, 22.822], [7.14, 2.048, 17.122], [9.06, 7.074, 19.635], [10.446, 4.506, 22.83], [8.555, 3.092, 18.314], [9.037, 6.259, 22.338], [9.074, 8.011, 24.291], [3.79, 6.254, 22.338], [2.531, 9.761, 23.919], [3.787, 2.762, 22.344], [5.194, 4.503, 22.829], [10.081, 2.781, 13.386], [6.311, 6.252, 22.539], [-0.115, 2.872, 16.91], [0.17, 7.83, 20.781], [5.66, 4.275, 20.675], [7.234, 5.56, 17.477], [7.089, 5.511, 11.35], [3.469, 9.651, 15.115], [1.47, 5.879, 17.043], [6.854, 9.09, 16.849], [1.771, 2.577, 14.096], [8.063, 1.667, 11.781], [8.155, 7.462, 17.856], [3.51, 1.466, 13.243], [10.276, 5.095, 13.645], [2.621, 1.118, 20.318], [6.55, 7.092, 15.685], [8.943, 4.713, 11.834], [4.325, 4.169, 11.281], [6.377, 2.36, 13.998], [6.272, 3.854, 16.186], [3.632, 5.515, 13.195], [3.379, 2.74, 18.496], [1.819, 4.391, 12.857], [0.743, 4.282, 15.57], [3.467, 2.078, 11.259], [5.829, 0.746, 16.246], [1.028, 3.981, 18.171], [0.327, 7.081, 12.96], [1.047, 9.339, 11.706], [5.737, 9.823, 18.667], [8.48, 1.511, 14.02], [1.551, 10.238, 17.046], [9.922, 2.878, 11.219], [5.057, 0.391, 14.246]]}, "notes_on_the_results": {"known_limit": "Where our DFT code holds a lanthanide's 4f shell in the core, it uses pslibrary's PAW files with an added f projector. That projector was set by agreement with VASP, so a repeat in VASP isn't wholly independent. "}, "run_times": ["melt and quench of 2 cells with the learned potential PET-MAD, 64 runs (174 atoms): 2,479 to 5,408 s each on 4 vCPUs (AMD EPYC, Intel Xeon).", "r²SCAN relaxation in our DFT code, 127 runs (174 atoms): 151 to 1,354 s each on 16 vCPUs (AMD EPYC, Intel Xeon).", "HSE06 single point in our DFT code, 4 runs (174 atoms): 646 to 1,273 s each on 16 vCPUs (AMD EPYC, Intel Xeon)."]}